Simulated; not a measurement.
{"formula": "Ta2WSe2S4", "space_group": "P3m1", "property": "band gap", "method": {"name": "HSE06, without phonons or spin–orbit coupling", "program": "dft", "known_error": "In our tests HSE06 left no gap in two magnets that are measured to have one of about 1 eV or more."}, "notes": ["The calculation keeps the crystal's symmetry, so it could miss a gap that needs orbitals or charges to order, or atoms to pair.", "Spin–orbit coupling, which is left out, can open a gap in a partly filled 4d or 5d shell.", "An atomic sphere holds only a third to three quarters of a 4d or 5d ion's spin."], "caution": "Some of these results are doubtful; see the notes after them.", "values": {"band_gap_eV": 0.0, "sizes_of_the_largest_moments_within_atomic_spheres_μB": {"Ta": 0.37}}, "structure": {"cell": {"a": 3.317, "c": 19.406}, "sites": [["Ta", "1a", 0, 0, 0], ["Ta", "1b", "1/3", "2/3", 0.3176], ["W", "1a", 0, 0, 0.6449], ["Se", "1b", "1/3", "2/3", 0.5594], ["Se", "1b", "1/3", "2/3", 0.7304], ["S", "1a", 0, 0, 0.2374], ["S", "1a", 0, 0, 0.398], ["S", "1b", "1/3", "2/3", 0.0802], ["S", "1b", "1/3", "2/3", 0.9196]], "relaxed_in": "r²SCAN+rVV10", "starting_structure": "a calculated one from the Alexandria database"}, "ground_state": {"method": "r²SCAN+rVV10", "program": "dft", "energy_above_hull_meV_per_atom": 21, "band_gap_eV": 0.0, "band_gap_with_spin_orbit_eV": 0.0, "magnetic_order": "ferromagnetic", "kind_of_order_is_decided_in_this_method": false}, "notes_on_the_results": {"notes": ["Neither spin has a gap at the Fermi level in HSE06.", "HSE06's run for the gap ends with other moments than the ground state's: the net moment per formula unit goes from 1.29 to 1.63 μB.", "The remaining notes are on the crystal's structure and ground state.", "The magnetic order is undecided, since the lowest states are too close to rank with confidence. DFT often gives a metal weak moments that the real one lacks, so this one's may not be real."]}, "run_times": {"this_property": ["HSE06 single point with band energies (9 atoms, 144 k-points, bands at 5 k-points, spin-polarised): 1.9 min on 16 vCPUs (AMD EPYC).", "HSE06 single point with band energies (9 atoms, 144 k-points, bands at 5 k-points, spin-polarised): 85 s on 32 vCPUs (AMD EPYC).", "PBEsol+U single point, 4 runs (9 atoms, 25 k-points, spin-polarised): 8 to 18 s each on 4 vCPUs (AMD EPYC), summing to 52 s.", "PBEsol+U search for the lowest filling of the orbitals (9 atoms, 25 k-points, spin-polarised, light settings): 16 s on 4 vCPUs (AMD EPYC).", "Together these used 80 vCPU-minutes."]}}